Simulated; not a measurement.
{"formula": "Mg2HgTe3", "space_group": "Cc", "property": "point defect", "of": {"defect": "Hg vacancy"}, "method": {"name": "HSE06 supercell at one k-point, with the atoms held where r²SCAN+rVV10 left them after a search in PBEsol, and corrected for its size", "program": "VASP 6.6.1, with our DFT code for the band gap and the permittivities, and pydefect 0.10.1 for the correction", "known_error": "This sort of defect wasn't checked systematically, but donors' levels deeper than 0.1 eV were 0.3 eV from measured ones on average, and anion vacancies' 0.5 eV; it binds localised holes less deeply than our study in r²SCAN, by up to 2 eV in the widest gaps."}, "notes": ["Charges from +4 to −2 were calculated, in a supercell of 48 atoms whose images lie 12.1 Å apart. There, at one mean-value k-point, away from Γ, VASP relaxed 49 defect structures with PBEsol, and then, with r²SCAN+rVV10, the best at each charge that the defect held. A relaxation stops, often at its first step in the second functional, once it is predicted to gain under 4 meV more in the first or 8 meV in the second, and that gain is counted. One that runs out of steps may have up to 50 meV left. The size correction (after Kumagai and Oba) uses a static permittivity of 10.3 to 11.1 by axis.", "At a charge of 0 or above, the vacancy's holes can bond the anions around it in many ways. So further starting structures brought those anions together, or moved one towards the empty site. The most promising new structures, if any, were also relaxed in r²SCAN+rVV10, and count where it finds them clearly lower. A still lower one isn't ruled out.", "The remaining notes are on the crystal's structure and ground state.", "The gap in r²SCAN+rVV10 is typically 20 to 30% too narrow, by our tests.", "With spin–orbit coupling a gap in r²SCAN+rVV10 is usually too narrow, so it needn't be nearer the real one than the gap without."], "caution": "Some of these results are doubtful; see the notes after them.", "values": {"host_band_gap_eV": 2.08, "stable_charges": [2, 0, -2], "further_charges_may_be_stable": true, "transition_levels": [{"charges": "+2/0", "above_valence_band_eV": 0.53, "below_conduction_band_eV": 1.54}, {"charges": "0/-2", "above_valence_band_eV": 0.76, "below_conduction_band_eV": 1.31}]}, "structure": {"cell": {"a": 7.917, "b": 13.709, "c": 7.936, "beta": 109.59}, "sites": [["Mg", "4a", 0, 0.0827, 0], ["Mg", "4a", 0.0044, 0.2496, 0.5006], ["Hg", "4a", 0.0025, 0.4159, 0.9991], ["Te", "4a", 0.3739, 0.0854, 0.1207], ["Te", "4a", 0.3771, 0.253, 0.6286], ["Te", "4a", 0.3832, 0.4161, 0.128]], "relaxed_in": "r²SCAN+rVV10", "starting_structure": "a calculated one from the Alexandria database"}, "ground_state": {"method": "r²SCAN+rVV10", "program": "our DFT code", "energy_above_hull_meV_per_atom": 12, "magnetic_order": "none"}, "notes_on_the_results": {"notes": ["VASP then ran HSE06 on six of the defect's structures and on the perfect cell, with the atoms held. Those are the states that were stable in r²SCAN or might become so, and the hybrid hasn't tested any other charge. The valence-band top is the perfect cell's highest level, moved by r²SCAN's step from its k-point to the true top, and the gap of 2.1 eV is HSE06's by our DFT code. These values leave out spin–orbit coupling, which narrows the ground state's gap by 0.24 eV.", "As the Fermi level rises through the gap, the defect's charge goes from +2 to 0, then −2. (+2/0) lies 0.53 eV above the valence-band top and 1.54 eV below the conduction-band bottom. It takes more than one electron at once (negative U), and there the charge +1 lies 0.68 eV higher. (0/−2) lies 0.76 eV above the valence-band top and 1.31 eV below the conduction-band bottom. It takes more than one electron at once, but there the charge −1 lies 0.07 eV higher, so near that a negative U isn't shown.", "Counting from the valence-band top, the study from r²SCAN+rVV10's energies, in the same gap, has (+2/−1) unsettled at 0.38 eV; (−1/−2) at 1.01 eV. That study's energy at a charge of −1 isn't plain r²SCAN's, whose self-interaction tends to spread a carrier. The trapped hole's energy is taken from its orbital, as calculated in the same structure without that carrier.", "At a charge of −2, its 4 nearest Te (at first 2.84 Å away) move about 0.25 Å inwards. At a charge of 0, one Te atom nearby moves 1.1 Å towards the site, and then has 1 Te at 2.85 Å and 2 Mg at 2.88 Å, while one other Te atom moves 0.7 Å. At a charge of +2, one Te atom nearby moves 3.6 Å, into the empty site, and then has 3 Te at 2.94 to 2.97 Å.", "With self-interaction taken out, the study in r²SCAN traps a hole 1.01 eV from the valence-band top, at a charge of −1. Methods can differ by half an eV or more on such a carrier, even on one structure.", "At a charge of +2 it has in effect become Te on Hg's site beside a vacancy of Te. No barrier to that change was calculated, so a plain vacancy may persist, with other levels. Only the nearest neighbours are listed, so longer bonds may be left out."]}, "run_times": {"this_property": ["Our DFT code, r²SCAN single point, 2 runs (12 atoms): 13 s (3×3×3 k-mesh) and 30 s (96 k-points) on 4 vCPUs (AMD EPYC).", "Our DFT code, r²SCAN single point with band energies (12 atoms, 3×3×3 k-mesh, bands at 80 k-points): 18 s on 16 vCPUs (AMD EPYC).", "Our DFT code, r²SCAN single point with band energies, 4 runs (12 atoms): from 15 s (3×3×3 k-mesh, bands at 8 k-points) to 34 s (60 k-points, bands at 4 k-points) on 4 vCPUs (AMD EPYC), summing to 85 s.", "Our DFT code, HSE06 single point with band energies (12 atoms, 3×3×3 k-mesh, bands at 3 k-points): 2.5 min on 16 vCPUs (AMD EPYC).", "Our DFT code, r²SCAN DFPT Γ-point phonons, permittivity and Born charges with their ground state (12 atoms, 36 k-points, 6×6×6 k-mesh for the density and further k-points of its own for the field's response): 3.6 min on 16 vCPUs (AMD EPYC).", "pydefect, finite-size charge corrections, 55 runs: 2 to 3 s each on 4 vCPUs (AMD EPYC), summing to 2.6 min.", "Its runs, timed or not, include those on the perfect crystal, and the semilocal search for the defect's structures."]}}